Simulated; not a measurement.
{"formula": "C14H10N2O6V", "space_group": "P-1", "property": "refractive index and optical absorption", "method": {"name": "r²SCAN+rVV10 by independent particles, moved to HSE06's gap, without excitons, local fields, phonons or spin–orbit coupling", "program": "dft", "known_error": "We have no test on magnets, and in our tests on 54 other crystals with direct gaps over 1.2 eV, it missed the refractive index measured below the gap by 3% on average."}, "notes": ["In a magnet one shift for all transitions is crude, and those within an ion's own shell, which colour many such crystals, are missing.", "The onsets share the error of HSE06's gap. In our tests on seven magnetic oxides of Ti or V, HSE06's gap was 0.9 to 2.2 eV wider than the measured one.", "Coordinates of k are in the reciprocal axes of the conventional cell.", "The remaining notes are on the crystal's structure and ground state.", "Without a U, the gap in r²SCAN+rVV10 of a compound with moments on an open d shell can be several times too narrow.", "r²SCAN+rVV10 can choose the wrong magnetic order, or give one to a crystal that really has none."], "caution": "The crystal's structure or ground state is in some doubt; see the notes after the results.", "structure": {"cell": {"a": 7.525, "b": 9.655, "c": 9.609, "alpha": 90.54, "beta": 73.84, "gamma": 82.01}, "sites": [["N", "2i", 0.0514, 0.1556, 0.1876], ["N", "2i", 0.1778, 0.6825, 0.5914], ["H", "2i", 0.0923, 0.7504, 0.1762], ["H", "2i", 0.1588, 0.229, 0.5823], ["H", "2i", 0.1906, 0.5335, 0.9476], ["H", "2i", 0.2502, 0.1341, -0.0098], ["H", "2i", 0.2882, 0.8726, 0.9766], ["H", "2i", 0.2761, 0.6579, 0.8544], ["H", "2i", 0.2888, 0.4881, 0.4925], ["H", "2i", 0.3799, 0.0788, 0.3825], ["H", "2i", 0.5147, 0.5786, 0.2835], ["H", "2i", 0.5158, 0.835, 0.2686], ["V", "2i", 0.0098, 0.3962, 0.2333], ["C", "2i", 0.0484, 0.0564, 0.7028], ["C", "2i", 0.0557, 0.9094, 0.7041], ["C", "2i", 0.0803, 0.8637, 0.1793], ["C", "2i", 0.1693, 0.0778, 0.0769], ["C", "2i", 0.1674, 0.116, 0.5829], ["C", "2i", 0.1801, 0.8226, 0.5863], ["C", "2i", 0.1891, 0.9315, 0.069], ["C", "2i", 0.2885, 0.0324, 0.4721], ["C", "2i", 0.2962, 0.599, 0.4845], ["C", "2i", 0.2991, 0.8836, 0.4709], ["C", "2i", 0.3869, 0.3593, 0.0643], ["C", "2i", 0.3874, 0.3231, 0.2207], ["C", "2i", 0.4213, 0.6506, 0.3677], ["C", "2i", 0.422, 0.7927, 0.3598], ["O", "2i", 0.0562, 0.4452, 0.7065], ["O", "2i", 0.1593, 0.6172, 0.8959], ["O", "2i", 0.2186, 0.3987, 0.0532], ["O", "2i", 0.2257, 0.3372, 0.3124], ["O", "2i", 0.4636, 0.7159, 0.7513], ["O", "2i", 0.4693, 0.6514, 0.0341]], "relaxed_in": "r²SCAN+rVV10", "starting_structure": "a measured one from the Crystallography Open Database"}, "values": {"refractive_index_at_long_wavelengths": 1.81, "electronic_permittivity": 3.28, "refractive_index_at_589_nm": 1.86, "refractive_index_at_589_nm_by_polarisation": {"at 34° from a": 1.56, "at 23° from b": 1.9, "at 56° from c": 2.08}, "birefringence_at_long_wavelengths": 0.461, "birefringence_at_589_nm": 0.521, "abbe_number": 20, "onset_of_direct_absorption_at_1_per_μm_eV": 3.56, "onset_above_band_gap_eV": 0.18, "onset_of_direct_absorption_at_10_per_μm_eV": 4.75, "direct_absorption_at_589_nm_per_μm": 0, "efficiency_of_an_ideal_solar_cell_0.5_μm_thick_by_direct_absorption_percent": 1.0}, "ground_state": {"method": "r²SCAN+rVV10", "program": "dft", "energy_above_hull_meV_per_atom": 185, "magnetic_order": "ferromagnetic", "kind_of_order_is_decided_in_this_method": false}, "notes_on_the_results": {"notes": ["Every transition is moved up by 1.66 eV, which makes the least direct gap 3.55 eV, as in HSE06. The band gap in HSE06 is 3.38 eV, and without a phonon or the flip of a spin nothing is absorbed between the two.", "The transition across r²SCAN+rVV10's least direct gap, at a point near k = (0.54, 0.23, 0.15), is weak: its Kane energy 2|p|²/m is 0.02 eV, as a mean over polarisations. The first transition at that point whose mean Kane energy is 1 eV or more lies 1.21 eV higher.", "Some polarisation reaches 1 per μm at 3.55 eV, and each has done so by 4.42 eV. But they don't all reach it at once until 4.74 eV.", "Up to 11 eV, the mean ε₂, smoothed by 0.1 eV, has 7 peaks, of which the lowest in energy and the most prominent are 0.70 at 3.7 eV, 4.8 at 5.4 eV, 3.3 at 6.6 eV and 2.5 at 9.0 eV.", "The remaining notes are on the crystal's structure and ground state.", "The magnetic order is undecided, since the lowest states are too close to rank with confidence.", "The gap depends on the order: in r²SCAN+rVV10 and on the same k-points, another state, with opposed spins and no net moment, has a gap that is 0.09 eV wider."]}, "run_times": {"this_property": ["HSE06 single point with band energies (66 atoms, 12 k-points, bands at 8 k-points, spin-polarised): 67 s on 32 vCPUs (Intel Xeon).", "r²SCAN+rVV10 single point with independent-particle optics (66 atoms, 60 k-points, 30-point k-mesh for the optics, 296 bands, k·p interpolation between the k-points, spin-polarised): 2.4 min on 16 vCPUs (Intel Xeon).", "r²SCAN+rVV10 single point with independent-particle optics (66 atoms, 60 k-points, 1 k-point for the optics, 96 empty bands, spin-polarised): 2.2 min on 16 vCPUs (AMD EPYC).", "Together these used 1.8 vCPU-hours."]}}